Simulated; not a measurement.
{"series": "A molecule breaks one of a surface atom's bonds (the etchant: HF; the surface: Si(111), with one H on each top Si atom; the site: 1; the bond: to *Si (a back bond); the atom's end groups: H₂(OH); the atom's bonds to the solid: 1; the added atom: Si)", "what_changes": "the proton's relay", "about": "These values are gathered from the members' own records, and the series may have further members that aren't given here. A pair of members is compared in the methods that have both. The methods disagree on it if two put it in opposite orders, each by more than any stated margin, and it's otherwise too close to tell if one is within that margin. Signs are counted likewise. A percentage is null where the mean size is within the margin. Agreement between methods doesn't show that they're right.", "quantities": [{"quantity": "the barrier from the lowest earlier minimum on the surface to the saddle, in eV", "methods_and_checks": ["Plane-wave PAW DFT on slabs in the DFT code, with no zero-point terms. A learned potential proposed the structures, r²SCAN+rVV10 converged them, and any other method is a single point on those. Where 17 saddles from the same search were set against experiments, mostly for small molecules on silicon and metals, r²SCAN+rVV10's energy from the gas was off by 0.38 eV on average (70% of their mean size), and too low in 16. Against seven measured activation energies of eliminations from silanes, halodisilanes and germanes in the gas, r²SCAN+rVV10 with zero-point terms was off by 0.18 eV on average (8%), and missed our mark on the changes between like reactions (0.28 eV off, or about 100% of their mean size). On those molecules ωB97M-V (7%) and CCSD(T) (5%) met our marks. The highest step of one atom's removal didn't predict the measured activation energies of eight whole etches of Si and SiO₂, and missed our mark. Three of those, all by halogens or their atoms, had a stage for which no path to a stable product was found, and the other five were off by 0.8 eV on average (about 80%). RPBE has no dispersion term, so can put a state that dispersion binds, as it does a large adsorbed molecule, far too high. The methods' agreement is therefore also counted without it. A value “on a cluster” is a hybrid's on the slab, corrected to the named method on a cluster that is cut from it, and so isn't independent of that hybrid's."], "members": [{"member": "H₂O", "r²SCAN+rVV10": 1.26, "CCSD(T) on a cluster": 1.52, "HSE06-D3(BJ)": 1.34, "rev-vdW-DF2": 1.25, "RPBE": 1.44, "ωB97M-V": 1.39}, {"member": "none", "r²SCAN+rVV10": 1.49, "CCSD(T) on a cluster": 1.82, "HSE06-D3(BJ)": 1.65, "rev-vdW-DF2": 1.5, "RPBE": 1.62, "ωB97M-V": 1.68}], "agreement": {"margin": 0.03, "all methods but CCSD(T) on a cluster and RPBE": {"on_each_member's_sign": {"agree": 2, "disagree": 0}, "on_each_pair's_order": {"agree": 1, "disagree": 0}}, "all methods": {"on_each_member's_sign": {"agree": 2, "disagree": 0}, "on_each_pair's_order": {"agree": 1, "disagree": 0}}, "HSE06-D3(BJ) against r²SCAN+rVV10": {"on_each_member's_sign": {"agree": 2, "disagree": 0}, "on_each_pair's_order": {"agree": 1, "disagree": 0}, "mean_difference": 0.12, "mean_absolute_difference_as_percent_of_the_mean_size": 8.7, "mean_absolute_difference_in_changes_between_members_as_percent_of_their_mean_size": 34.8}, "rev-vdW-DF2 against r²SCAN+rVV10": {"on_each_member's_sign": {"agree": 2, "disagree": 0}, "on_each_pair's_order": {"agree": 1, "disagree": 0}, "mean_difference": 0.0, "mean_absolute_difference_as_percent_of_the_mean_size": 0.7, "mean_absolute_difference_in_changes_between_members_as_percent_of_their_mean_size": 8.7}, "ωB97M-V against r²SCAN+rVV10": {"on_each_member's_sign": {"agree": 2, "disagree": 0}, "on_each_pair's_order": {"agree": 1, "disagree": 0}, "mean_difference": 0.16, "mean_absolute_difference_as_percent_of_the_mean_size": 11.6, "mean_absolute_difference_in_changes_between_members_as_percent_of_their_mean_size": 26.1}, "CCSD(T) on a cluster against r²SCAN+rVV10": {"on_each_member's_sign": {"agree": 2, "disagree": 0}, "on_each_pair's_order": {"agree": 1, "disagree": 0}, "mean_difference": 0.295, "mean_absolute_difference_as_percent_of_the_mean_size": 21.5, "mean_absolute_difference_in_changes_between_members_as_percent_of_their_mean_size": 30.4}, "RPBE against r²SCAN+rVV10": {"on_each_member's_sign": {"agree": 2, "disagree": 0}, "on_each_pair's_order": {"agree": 1, "disagree": 0}, "mean_difference": 0.155, "mean_absolute_difference_as_percent_of_the_mean_size": 11.3, "mean_absolute_difference_in_changes_between_members_as_percent_of_their_mean_size": 21.7}}}, {"quantity": "the largest rise on the whole way from the reactants to the products, any desorption included, in eV", "methods_and_checks": ["Plane-wave PAW DFT on slabs in the DFT code, with no zero-point terms. A learned potential proposed the structures, r²SCAN+rVV10 converged them, and any other method is a single point on those. Where 17 saddles from the same search were set against experiments, mostly for small molecules on silicon and metals, r²SCAN+rVV10's energy from the gas was off by 0.38 eV on average (70% of their mean size), and too low in 16. Against seven measured activation energies of eliminations from silanes, halodisilanes and germanes in the gas, r²SCAN+rVV10 with zero-point terms was off by 0.18 eV on average (8%), and missed our mark on the changes between like reactions (0.28 eV off, or about 100% of their mean size). On those molecules ωB97M-V (7%) and CCSD(T) (5%) met our marks. The highest step of one atom's removal didn't predict the measured activation energies of eight whole etches of Si and SiO₂, and missed our mark. Three of those, all by halogens or their atoms, had a stage for which no path to a stable product was found, and the other five were off by 0.8 eV on average (about 80%). RPBE has no dispersion term, so can put a state that dispersion binds, as it does a large adsorbed molecule, far too high. The methods' agreement is therefore also counted without it. A value “on a cluster” is a hybrid's on the slab, corrected to the named method on a cluster that is cut from it, and so isn't independent of that hybrid's."], "members": [{"member": "H₂O", "r²SCAN+rVV10": 1.26, "CCSD(T) on a cluster": 1.52, "HSE06-D3(BJ)": 1.34, "rev-vdW-DF2": 1.25, "RPBE": 1.44, "ωB97M-V": 1.39}, {"member": "none", "r²SCAN+rVV10": 1.49, "CCSD(T) on a cluster": 1.82, "HSE06-D3(BJ)": 1.65, "rev-vdW-DF2": 1.5, "RPBE": 1.62, "ωB97M-V": 1.68}], "agreement": {"margin": 0.03, "all methods but CCSD(T) on a cluster and RPBE": {"on_each_member's_sign": {"agree": 2, "disagree": 0}, "on_each_pair's_order": {"agree": 1, "disagree": 0}}, "all methods": {"on_each_member's_sign": {"agree": 2, "disagree": 0}, "on_each_pair's_order": {"agree": 1, "disagree": 0}}, "HSE06-D3(BJ) against r²SCAN+rVV10": {"on_each_member's_sign": {"agree": 2, "disagree": 0}, "on_each_pair's_order": {"agree": 1, "disagree": 0}, "mean_difference": 0.12, "mean_absolute_difference_as_percent_of_the_mean_size": 8.7, "mean_absolute_difference_in_changes_between_members_as_percent_of_their_mean_size": 34.8}, "rev-vdW-DF2 against r²SCAN+rVV10": {"on_each_member's_sign": {"agree": 2, "disagree": 0}, "on_each_pair's_order": {"agree": 1, "disagree": 0}, "mean_difference": 0.0, "mean_absolute_difference_as_percent_of_the_mean_size": 0.7, "mean_absolute_difference_in_changes_between_members_as_percent_of_their_mean_size": 8.7}, "ωB97M-V against r²SCAN+rVV10": {"on_each_member's_sign": {"agree": 2, "disagree": 0}, "on_each_pair's_order": {"agree": 1, "disagree": 0}, "mean_difference": 0.16, "mean_absolute_difference_as_percent_of_the_mean_size": 11.6, "mean_absolute_difference_in_changes_between_members_as_percent_of_their_mean_size": 26.1}, "CCSD(T) on a cluster against r²SCAN+rVV10": {"on_each_member's_sign": {"agree": 2, "disagree": 0}, "on_each_pair's_order": {"agree": 1, "disagree": 0}, "mean_difference": 0.295, "mean_absolute_difference_as_percent_of_the_mean_size": 21.5, "mean_absolute_difference_in_changes_between_members_as_percent_of_their_mean_size": 30.4}, "RPBE against r²SCAN+rVV10": {"on_each_member's_sign": {"agree": 2, "disagree": 0}, "on_each_pair's_order": {"agree": 1, "disagree": 0}, "mean_difference": 0.155, "mean_absolute_difference_as_percent_of_the_mean_size": 11.3, "mean_absolute_difference_in_changes_between_members_as_percent_of_their_mean_size": 21.7}}}, {"quantity": "the saddle's energy from the gas, in eV", "methods_and_checks": ["Plane-wave PAW DFT on slabs in the DFT code, with no zero-point terms. A learned potential proposed the structures, r²SCAN+rVV10 converged them, and any other method is a single point on those. Where 17 saddles from the same search were set against experiments, mostly for small molecules on silicon and metals, r²SCAN+rVV10's energy from the gas was off by 0.38 eV on average (70% of their mean size), and too low in 16. Against seven measured activation energies of eliminations from silanes, halodisilanes and germanes in the gas, r²SCAN+rVV10 with zero-point terms was off by 0.18 eV on average (8%), and missed our mark on the changes between like reactions (0.28 eV off, or about 100% of their mean size). On those molecules ωB97M-V (7%) and CCSD(T) (5%) met our marks. The highest step of one atom's removal didn't predict the measured activation energies of eight whole etches of Si and SiO₂, and missed our mark. Three of those, all by halogens or their atoms, had a stage for which no path to a stable product was found, and the other five were off by 0.8 eV on average (about 80%). RPBE has no dispersion term, so can put a state that dispersion binds, as it does a large adsorbed molecule, far too high. The methods' agreement is therefore also counted without it. A value “on a cluster” is a hybrid's on the slab, corrected to the named method on a cluster that is cut from it, and so isn't independent of that hybrid's."], "members": [{"member": "H₂O", "r²SCAN+rVV10": 0.27, "CCSD(T) on a cluster": 0.68, "HSE06-D3(BJ)": 0.43, "rev-vdW-DF2": 0.35, "RPBE": 1.0, "ωB97M-V": 0.51}, {"member": "none", "r²SCAN+rVV10": 1.06, "CCSD(T) on a cluster": 1.43, "HSE06-D3(BJ)": 1.25, "rev-vdW-DF2": 1.1, "RPBE": 1.42, "ωB97M-V": 1.28}], "agreement": {"margin": 0.03, "all methods but CCSD(T) on a cluster and RPBE": {"on_each_member's_sign": {"agree": 2, "disagree": 0}, "on_each_pair's_order": {"agree": 1, "disagree": 0}}, "all methods": {"on_each_member's_sign": {"agree": 2, "disagree": 0}, "on_each_pair's_order": {"agree": 1, "disagree": 0}}, "HSE06-D3(BJ) against r²SCAN+rVV10": {"on_each_member's_sign": {"agree": 2, "disagree": 0}, "on_each_pair's_order": {"agree": 1, "disagree": 0}, "mean_difference": 0.175, "mean_absolute_difference_as_percent_of_the_mean_size": 26.3, "mean_absolute_difference_in_changes_between_members_as_percent_of_their_mean_size": 3.8}, "rev-vdW-DF2 against r²SCAN+rVV10": {"on_each_member's_sign": {"agree": 2, "disagree": 0}, "on_each_pair's_order": {"agree": 1, "disagree": 0}, "mean_difference": 0.06, "mean_absolute_difference_as_percent_of_the_mean_size": 9.0, "mean_absolute_difference_in_changes_between_members_as_percent_of_their_mean_size": 5.1}, "ωB97M-V against r²SCAN+rVV10": {"on_each_member's_sign": {"agree": 2, "disagree": 0}, "on_each_pair's_order": {"agree": 1, "disagree": 0}, "mean_difference": 0.23, "mean_absolute_difference_as_percent_of_the_mean_size": 34.6, "mean_absolute_difference_in_changes_between_members_as_percent_of_their_mean_size": 2.5}, "CCSD(T) on a cluster against r²SCAN+rVV10": {"on_each_member's_sign": {"agree": 2, "disagree": 0}, "on_each_pair's_order": {"agree": 1, "disagree": 0}, "mean_difference": 0.39, "mean_absolute_difference_as_percent_of_the_mean_size": 58.6, "mean_absolute_difference_in_changes_between_members_as_percent_of_their_mean_size": 5.1}, "RPBE against r²SCAN+rVV10": {"on_each_member's_sign": {"agree": 2, "disagree": 0}, "on_each_pair's_order": {"agree": 1, "disagree": 0}, "mean_difference": 0.545, "mean_absolute_difference_as_percent_of_the_mean_size": 82.0, "mean_absolute_difference_in_changes_between_members_as_percent_of_their_mean_size": 46.8}}}, {"quantity": "the adsorption energy, in eV", "methods_and_checks": ["Plane-wave PAW DFT on slabs in the DFT code, with no zero-point terms. A learned potential proposed the structures, r²SCAN+rVV10 converged them, and any other method is a single point on those. Where 17 saddles from the same search were set against experiments, mostly for small molecules on silicon and metals, r²SCAN+rVV10's energy from the gas was off by 0.38 eV on average (70% of their mean size), and too low in 16. Against seven measured activation energies of eliminations from silanes, halodisilanes and germanes in the gas, r²SCAN+rVV10 with zero-point terms was off by 0.18 eV on average (8%), and missed our mark on the changes between like reactions (0.28 eV off, or about 100% of their mean size). On those molecules ωB97M-V (7%) and CCSD(T) (5%) met our marks. The highest step of one atom's removal didn't predict the measured activation energies of eight whole etches of Si and SiO₂, and missed our mark. Three of those, all by halogens or their atoms, had a stage for which no path to a stable product was found, and the other five were off by 0.8 eV on average (about 80%). RPBE has no dispersion term, so can put a state that dispersion binds, as it does a large adsorbed molecule, far too high. The methods' agreement is therefore also counted without it. A value “on a cluster” is a hybrid's on the slab, corrected to the named method on a cluster that is cut from it, and so isn't independent of that hybrid's."], "members": [{"member": "H₂O", "r²SCAN+rVV10": -0.98, "CCSD(T) on a cluster": -0.85, "HSE06-D3(BJ)": -0.9, "rev-vdW-DF2": -0.9, "RPBE": -0.45, "ωB97M-V": -0.88}, {"member": "none", "r²SCAN+rVV10": -0.43, "CCSD(T) on a cluster": -0.38, "HSE06-D3(BJ)": -0.4, "rev-vdW-DF2": -0.4, "RPBE": -0.2, "ωB97M-V": -0.4}], "agreement": {"margin": 0.03, "all methods but CCSD(T) on a cluster and RPBE": {"on_each_member's_sign": {"agree": 2, "disagree": 0}, "on_each_pair's_order": {"agree": 1, "disagree": 0}}, "all methods": {"on_each_member's_sign": {"agree": 2, "disagree": 0}, "on_each_pair's_order": {"agree": 1, "disagree": 0}}, "HSE06-D3(BJ) against r²SCAN+rVV10": {"on_each_member's_sign": {"agree": 2, "disagree": 0}, "on_each_pair's_order": {"agree": 1, "disagree": 0}, "mean_difference": 0.055, "mean_absolute_difference_as_percent_of_the_mean_size": 7.8, "mean_absolute_difference_in_changes_between_members_as_percent_of_their_mean_size": 9.1}, "rev-vdW-DF2 against r²SCAN+rVV10": {"on_each_member's_sign": {"agree": 2, "disagree": 0}, "on_each_pair's_order": {"agree": 1, "disagree": 0}, "mean_difference": 0.055, "mean_absolute_difference_as_percent_of_the_mean_size": 7.8, "mean_absolute_difference_in_changes_between_members_as_percent_of_their_mean_size": 9.1}, "ωB97M-V against r²SCAN+rVV10": {"on_each_member's_sign": {"agree": 2, "disagree": 0}, "on_each_pair's_order": {"agree": 1, "disagree": 0}, "mean_difference": 0.065, "mean_absolute_difference_as_percent_of_the_mean_size": 9.2, "mean_absolute_difference_in_changes_between_members_as_percent_of_their_mean_size": 12.7}, "CCSD(T) on a cluster against r²SCAN+rVV10": {"on_each_member's_sign": {"agree": 2, "disagree": 0}, "on_each_pair's_order": {"agree": 1, "disagree": 0}, "mean_difference": 0.09, "mean_absolute_difference_as_percent_of_the_mean_size": 12.8, "mean_absolute_difference_in_changes_between_members_as_percent_of_their_mean_size": 14.5}, "RPBE against r²SCAN+rVV10": {"on_each_member's_sign": {"agree": 2, "disagree": 0}, "on_each_pair's_order": {"agree": 1, "disagree": 0}, "mean_difference": 0.38, "mean_absolute_difference_as_percent_of_the_mean_size": 53.9, "mean_absolute_difference_in_changes_between_members_as_percent_of_their_mean_size": 54.5}}}, {"quantity": "the reaction energy, in eV", "methods_and_checks": ["Plane-wave PAW DFT on slabs in the DFT code, with no zero-point terms. A learned potential proposed the structures, r²SCAN+rVV10 converged them, and any other method is a single point on those. Where 17 saddles from the same search were set against experiments, mostly for small molecules on silicon and metals, r²SCAN+rVV10's energy from the gas was off by 0.38 eV on average (70% of their mean size), and too low in 16. Against seven measured activation energies of eliminations from silanes, halodisilanes and germanes in the gas, r²SCAN+rVV10 with zero-point terms was off by 0.18 eV on average (8%), and missed our mark on the changes between like reactions (0.28 eV off, or about 100% of their mean size). On those molecules ωB97M-V (7%) and CCSD(T) (5%) met our marks. The highest step of one atom's removal didn't predict the measured activation energies of eight whole etches of Si and SiO₂, and missed our mark. Three of those, all by halogens or their atoms, had a stage for which no path to a stable product was found, and the other five were off by 0.8 eV on average (about 80%). RPBE has no dispersion term, so can put a state that dispersion binds, as it does a large adsorbed molecule, far too high. The methods' agreement is therefore also counted without it. A value “on a cluster” is a hybrid's on the slab, corrected to the named method on a cluster that is cut from it, and so isn't independent of that hybrid's. A relay comes back unchanged, so it can't change this energy. Any differences here only show which forms of the surface and the product each case's search found."], "members": [{"member": "H₂O", "r²SCAN+rVV10": -1.3, "CCSD(T) on a cluster": -1.29, "HSE06-D3(BJ)": -1.01, "rev-vdW-DF2": -1.18, "RPBE": -1.38, "ωB97M-V": -1.31}, {"member": "none", "r²SCAN+rVV10": -1.3, "CCSD(T) on a cluster": -1.29, "HSE06-D3(BJ)": -1.01, "rev-vdW-DF2": -1.18, "RPBE": -1.38, "ωB97M-V": -1.31}], "agreement": {"margin": 0.03, "all methods but CCSD(T) on a cluster and RPBE": {"on_each_member's_sign": {"agree": 2, "disagree": 0}, "on_each_pair's_order": {"agree": 0, "disagree": 0, "too_close_to_tell": 1}}, "all methods": {"on_each_member's_sign": {"agree": 2, "disagree": 0}, "on_each_pair's_order": {"agree": 0, "disagree": 0, "too_close_to_tell": 1}}, "HSE06-D3(BJ) against r²SCAN+rVV10": {"on_each_member's_sign": {"agree": 2, "disagree": 0}, "on_each_pair's_order": {"agree": 0, "disagree": 0, "too_close_to_tell": 1}, "mean_difference": 0.29, "mean_absolute_difference_as_percent_of_the_mean_size": 22.3, "mean_absolute_difference_in_changes_between_members_as_percent_of_their_mean_size": null}, "rev-vdW-DF2 against r²SCAN+rVV10": {"on_each_member's_sign": {"agree": 2, "disagree": 0}, "on_each_pair's_order": {"agree": 0, "disagree": 0, "too_close_to_tell": 1}, "mean_difference": 0.12, "mean_absolute_difference_as_percent_of_the_mean_size": 9.2, "mean_absolute_difference_in_changes_between_members_as_percent_of_their_mean_size": null}, "ωB97M-V against r²SCAN+rVV10": {"on_each_member's_sign": {"agree": 2, "disagree": 0}, "on_each_pair's_order": {"agree": 0, "disagree": 0, "too_close_to_tell": 1}, "mean_difference": -0.01, "mean_absolute_difference_as_percent_of_the_mean_size": 0.8, "mean_absolute_difference_in_changes_between_members_as_percent_of_their_mean_size": null}, "CCSD(T) on a cluster against r²SCAN+rVV10": {"on_each_member's_sign": {"agree": 2, "disagree": 0}, "on_each_pair's_order": {"agree": 0, "disagree": 0, "too_close_to_tell": 1}, "mean_difference": 0.01, "mean_absolute_difference_as_percent_of_the_mean_size": 0.8, "mean_absolute_difference_in_changes_between_members_as_percent_of_their_mean_size": null}, "RPBE against r²SCAN+rVV10": {"on_each_member's_sign": {"agree": 2, "disagree": 0}, "on_each_pair's_order": {"agree": 0, "disagree": 0, "too_close_to_tell": 1}, "mean_difference": -0.08, "mean_absolute_difference_as_percent_of_the_mean_size": 6.2, "mean_absolute_difference_in_changes_between_members_as_percent_of_their_mean_size": null}}}]}